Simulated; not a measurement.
{"formula": "In4SeS5", "space_group": "Pmmn", "property": "band gap under pressure", "method": {"name": "r²SCAN+rVV10, from cells of slightly less and more volume with the shape and atoms relaxed, at 0 K", "program": "dft", "known_error": "In our tests of r²SCAN on nine mostly stiff crystals without moments, the gap's dE/d ln V was on average 1.0 eV from the measured one and its dE/dP 7 meV per GPa, though a soft crystal's error per GPa can be many times that."}, "caution": "Some of these results are doubtful; see the notes after them.", "structure": {"origin_choice": 2, "cell": {"a": 7.76, "b": 10.235, "c": 6.12}, "sites": [["In", "4e", 0.25, 0.5095, 0.0135], ["In", "4f", 0.0015, 0.25, 0.5058], ["Se", "2a", 0.25, 0.25, 0.7854], ["S", "2b", 0.25, 0.75, 0.2382], ["S", "8g", 0.004, 0.5639, 0.7522]], "relaxed_in": "r²SCAN+rVV10", "starting_structure": "a calculated one from the Alexandria database"}, "values": {"gap_slope_with_pressure_meV_per_GPa": 30.6, "gap_slope_with_log_volume_eV": -1.65, "least_direct_gap_slope_with_log_volume_eV": -1.65, "hydrostatic_bulk_modulus_GPa": 54.1}, "ground_state": {"method": "r²SCAN+rVV10", "program": "dft", "energy_above_hull_meV_per_atom": 69, "band_gap_eV": 0.8, "magnetic_order": "none"}, "notes_on_the_results": {"notes": ["With 2% less and more volume (steps of 0.02 in ln V), and the shape and atoms relaxed, the pressure changes by +1.15 and −1.01 GPa, which is a bulk modulus of 54.1 GPa. Each 1% of volume changes a by 0.20%, b by 0.60% and c by 0.21%.", "The r²SCAN+rVV10 gap changes by +36 meV when squeezed and by −30 meV when stretched, so dE/d ln V is −1.65 eV and dE/dP is 30.6 meV per GPa.", "The gap stays direct, so the least direct gap has nearly the same slope.", "Its elastic constants didn't settle whether the structure is mechanically stable, and these results are for it with its symmetry kept.", "The remaining notes are on the crystal's structure and ground state.", "At its size, the gap in r²SCAN+rVV10 is typically 20 to 40% too narrow, by our tests, and can be under half the real one."]}, "run_times": {"this_property": ["r²SCAN+rVV10 relaxation in a fixed cell, 6 runs (20 atoms, 72 k-points): from 20 s (4 steps) to 34 s (6 steps) on 16 vCPUs (AMD EPYC), summing to 2.6 min.", "r²SCAN+rVV10 single point with band energies, 3 runs (20 atoms, 48 k-points, bands at 52 k-points): 12 to 15 s each on 16 vCPUs (AMD EPYC), summing to 40 s.", "Together these used 52 vCPU-minutes."]}}